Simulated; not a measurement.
{"formula": "Cu3CdTi4O12", "space_group": "Im-3", "property": "phonon spectrum", "method": {"name": "harmonic phonons by finite displacements in r²SCAN", "program": "The DFT code for the forces and phonopy 4.13 for the interpolation, with our own scripts for the force constants and sums", "known_error": "In our tests of r²SCAN on magnetic insulators, mostly with a U, the highest optical frequency at Γ, without any longitudinal shift, was typically 1% from the measured one and at worst 35% (17 crystals), and the entropy, which lacks the spins' part, up to 22% too low (4)."}, "notes": ["The force constants are from frozen waves at 3 distinct wavevectors, on a superlattice that is at least 12 Å across.", "The LO–TO splitting is from Born charges and ε∞ found by perturbation theory with PBEsol+U, on the crystal as relaxed in PBEsol+U, with a U of 7 eV on Cu, so the longitudinal modes and the highest frequency are less sure than the rest.", "The sums over the modes are given whether or not the crystal survives to each temperature, and leave out anharmonicity, thermal expansion and the spins' part.", "An instability between the calculated wavevectors could be missed, as could a weak one to a uniform strain.", "The Debye temperature is that of a Debye spectrum with the same mean frequency, and can lie far from the usual one, which rests on the sound waves.", "The dispersion's lines are in the reciprocal axes of the conventional cell, and run from Γ up to the wave that doubles the primitive cell. A point with * is interpolated, which is least sure for the lowest branches, and can make a real mode imaginary. At ζ = 0 the longitudinal modes have their shift for that direction.", "The remaining notes are on the crystal's structure and ground state.", "r²SCAN can choose the wrong magnetic order, or give one to a crystal that really has none."], "caution": "The crystal's structure or ground state is in some doubt; see the notes after the results.", "structure": {"cell": {"a": 7.384}, "sites": [["Cu", "6b", 0, 0.5, 0.5], ["Cd", "2a", 0, 0, 0], ["Ti", "8c", 0.25, 0.25, 0.25], ["O", "24g", 0, 0.1782, 0.3047]], "relaxed_in": "r²SCAN", "starting_structure": "a measured one from the Crystallography Open Database"}, "values": {"has_imaginary_modes": false, "highest_frequency_cm-1": 762, "optical_frequencies_at_gamma_cm-1": [58, 58, 58, 93, 93, 96, 112, 112, 112, 146, 146, 146, 158, 158, 158, 232, 232, 232, 263, 263, 263, 278, 278, 295, 295, 295, 376, 376, 376, 405, 407, 407, 407, 409, 409, 409, 433, 433, 443, 454, 454, 454, 483, 483, 483, 503, 503, 503, 508, 534, 534, 534, 569, 569, 729, 729, 729], "frequencies_at_zone_boundary_cm-1": {"N": [60, 63, 92, 92, 104, 112, 131, 142, 144, 144, 147, 154, 158, 191, 199, 204, 214, 247, 248, 249, 260, 269, 273, 274, 283, 286, 299, 320, 332, 332, 333, 352, 359, 374, 379, 395, 410, 424, 424, 431, 444, 465, 465, 474, 475, 476, 482, 489, 490, 506, 509, 517, 532, 561, 563, 569, 712, 719, 733, 737], "H": [97, 97, 97, 98, 98, 98, 101, 101, 101, 122, 122, 122, 144, 144, 144, 196, 196, 196, 209, 209, 209, 275, 275, 275, 275, 275, 275, 293, 293, 313, 358, 358, 358, 390, 390, 390, 394, 394, 439, 439, 439, 464, 464, 464, 476, 482, 482, 482, 500, 500, 530, 530, 530, 555, 587, 587, 695, 695, 695, 762]}, "dispersion_cm-1": {"(ζ, 0, 0)": {"ζ = 0": [0, 0, 0, 58, 58, 79, 93, 93, 96, 113, 113, 138, 146, 146, 157, 158, 158, 198, 232, 232, 263, 263, 263, 278, 278, 281, 295, 295, 343, 376, 376, 395, 405, 407, 407, 409, 409, 409, 433, 433, 443, 443, 454, 454, 473, 483, 483, 503, 503, 503, 508, 528, 534, 534, 569, 569, 702, 729, 729, 729], "ζ = 1/2*": [62, 65, 86, 90, 95, 96, 100, 126, 130, 137, 143, 145, 158, 166, 169, 174, 196, 198, 211, 252, 252, 257, 263, 265, 299, 303, 307, 313, 320, 325, 348, 349, 358, 396, 397, 402, 413, 416, 422, 427, 451, 464, 465, 465, 477, 478, 480, 490, 500, 500, 507, 526, 528, 552, 570, 576, 713, 715, 716, 749], "ζ = 1": [97, 97, 97, 98, 98, 98, 101, 101, 101, 122, 122, 122, 144, 144, 144, 196, 196, 196, 209, 209, 209, 275, 275, 275, 275, 275, 275, 293, 293, 313, 358, 358, 358, 390, 390, 390, 394, 394, 439, 439, 439, 464, 464, 464, 476, 482, 482, 482, 500, 500, 530, 530, 530, 555, 587, 587, 695, 695, 695, 762]}, "(ζ, ζ, 0)": {"ζ = 0": [0, 0, 0, 58, 58, 79, 93, 93, 96, 113, 113, 138, 146, 146, 157, 158, 158, 198, 232, 232, 263, 263, 263, 278, 278, 281, 295, 295, 343, 376, 376, 395, 405, 407, 407, 409, 409, 409, 433, 433, 443, 443, 454, 454, 473, 483, 483, 503, 503, 503, 508, 528, 534, 534, 569, 569, 702, 729, 729, 729], "ζ = 1/4*": [51, 56, 81, 82, 86, 93, 119, 124, 140, 143, 144, 147, 155, 158, 173, 180, 196, 209, 212, 225, 233, 265, 275, 280, 285, 289, 291, 297, 347, 352, 370, 376, 382, 388, 390, 405, 413, 420, 431, 440, 451, 455, 459, 465, 471, 473, 478, 492, 496, 505, 507, 528, 532, 546, 568, 569, 706, 725, 731, 733], "ζ = 1/2": [60, 63, 92, 92, 104, 112, 131, 142, 144, 144, 147, 154, 158, 191, 199, 204, 214, 247, 248, 249, 260, 269, 273, 274, 283, 286, 299, 320, 332, 332, 333, 352, 359, 374, 379, 395, 410, 424, 424, 431, 444, 465, 465, 474, 475, 476, 482, 489, 490, 506, 509, 517, 532, 561, 563, 569, 712, 719, 733, 737]}, "(ζ, ζ, ζ)": {"ζ = 0": [0, 0, 0, 58, 58, 79, 93, 93, 96, 113, 113, 138, 146, 146, 157, 158, 158, 198, 232, 232, 263, 263, 263, 278, 278, 281, 295, 295, 343, 376, 376, 395, 405, 407, 407, 409, 409, 409, 433, 433, 443, 443, 454, 454, 473, 483, 483, 503, 503, 503, 508, 528, 534, 534, 569, 569, 702, 729, 729, 729], "ζ = 1/2*": [72, 72, 72, 117, 117, 135, 135, 135, 151, 151, 151, 184, 211, 211, 211, 230, 230, 230, 273, 273, 273, 282, 282, 288, 306, 306, 306, 314, 314, 315, 315, 315, 361, 361, 361, 406, 406, 406, 446, 451, 451, 452, 452, 452, 474, 476, 476, 476, 511, 511, 511, 531, 531, 558, 558, 558, 718, 731, 731, 731], "ζ = 1": [97, 97, 97, 98, 98, 98, 101, 101, 101, 122, 122, 122, 144, 144, 144, 196, 196, 196, 209, 209, 209, 275, 275, 275, 275, 275, 275, 293, 293, 313, 358, 358, 358, 390, 390, 390, 394, 394, 439, 439, 439, 464, 464, 464, 476, 482, 482, 482, 500, 500, 530, 530, 530, 555, 587, 587, 695, 695, 695, 762]}}, "density_of_states": {"bin_width_cm-1": 40, "percent_of_modes": [0, 4, 6, 11, 6, 7, 6, 8, 6, 7, 6, 11, 8, 5, 3, 0, 0, 3, 3, 0]}, "mean_frequency_cm-1": 345, "mean_frequency_by_element_cm-1": {"Cu": 209, "Cd": 87, "Ti": 272, "O": 425}, "debye_temperature_of_the_mean_frequency_K": 662, "widest_gap_cm-1": 108, "branch_groups": [{"branches": 56, "range_cm-1": [0, 587], "kinetic_energy_percent": {"O": 58, "Ti": 21, "Cu": 16}}, {"branches": 4, "range_cm-1": [695, 762], "kinetic_energy_percent": {"O": 93}}], "zero_point_energy_meV_per_atom": 64.2, "vibrational_free_energy_meV_per_atom": {"50 K": 64, "100 K": 63, "200 K": 54, "298 K": 37, "600 K": -49, "1000 K": -220}, "vibrational_entropy_J_per_K_mol_atoms": {"50 K": 1.2, "100 K": 4.6, "200 K": 12.5, "298 K": 19.5, "600 K": 34.6, "1000 K": 46.8}, "isochoric_heat_capacity_J_per_K_mol_atoms": {"50 K": 2.7, "100 K": 7.6, "200 K": 15.4, "298 K": 19.4, "600 K": 23.3, "1000 K": 24.3}, "isochoric_specific_heat_at_298_K_J_per_g_K": 0.565, "mean_on_site_force_constant_N_per_m": {"Cu": 207, "Cd": 71, "Ti": 263, "O": 193}, "rms_displacement_along_one_axis_at_298_K_Å": {"Cu": 0.069, "Cd": 0.109, "Ti": 0.075, "O": 0.074}, "rms_displacement_along_one_axis_at_0_K_Å": {"Cu": 0.039, "Cd": 0.045, "Ti": 0.042, "O": 0.055}}, "ground_state": {"method": "r²SCAN", "program": "dft", "energy_above_hull_meV_per_atom": 32, "magnetic_order": "antiferromagnetic"}, "notes_on_the_results": {"notes": ["The optical frequencies at Γ are without the shift of the longitudinal modes, which takes none above the highest.", "The zone's boundary is listed only where a wave doubles the cell. The softest mode there has 76% of its kinetic energy on Cd and 24% on Ti, and moves the atoms mostly across the wavevector. Cd moves furthest.", "The forces are those of its calculated antiferromagnetic order at 0 K.", "The remaining notes are on the crystal's structure and ground state.", "Without a U, the gap in r²SCAN of a compound with moments on an open d shell can be several times too narrow."]}, "run_times": {"this_property": ["r²SCAN single point, 29 runs (spin-polarised): from 21 s (40 atoms, 108 k-points) to 5.2 min (80 atoms, 54 k-points) on 16 vCPUs (AMD EPYC), summing to 97 min.", "PBEsol+U single point, 2 runs (40 atoms, 3×3×3 k-mesh, spin-polarised): 18 to 21 s each on 4 vCPUs (Intel Xeon).", "PBEsol+U single point (40 atoms, 5×5×5 k-mesh, spin-polarised): 26 s on 16 vCPUs (Intel Xeon).", "PBEsol+U search for the lowest filling of the orbitals (40 atoms, 2×2×2 k-mesh, spin-polarised, light settings): 48 s on 4 vCPUs (Intel Xeon).", "PBEsol+U relaxation (40 atoms, 3×3×3 k-mesh, spin-polarised, 5 steps): 20 s on 16 vCPUs (Intel Xeon).", "PBEsol+U single point with band energies, 2 runs (40 atoms, 5×5×5 k-mesh, spin-polarised): 16 s (bands at 6 k-points) and 17 s (bands at 17 k-points) on 16 vCPUs (Intel Xeon).", "PBEsol+U DFPT permittivity and Born charges with their ground state (40 atoms, 54 k-points, further k-points of its own for the field's response, spin-polarised): 84 s on 16 vCPUs (AMD EPYC).", "phonopy, phonon spectrum and thermal properties from given force constants (20 atoms): 4 s on 4 vCPUs (AMD EPYC).", "phonopy, phonon density of states from given force constants (20 atoms): 3 s on 4 vCPUs (AMD EPYC).", "phonopy, phonon dispersion from given force constants (20 atoms): 2 s on 4 vCPUs (AMD EPYC).", "Together these used 27 vCPU-hours."]}}